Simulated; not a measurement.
{"formula": "BaYCuS3", "space_group": "Cmcm", "property": "surface energy and band edges", "of": {"face": "(0 1 1)", "termination": "Cu, with S at 0.70 Å beneath it as cut"}, "method": {"name": "r²SCAN on a slab, with HSE06 for the band edges that are marked so", "program": "dft", "known_error": "In our tests on ten faces, ionisation energies were on average 0.4 eV off in HSE06 and 0.8 in r²SCAN, and up to 1.1 and 1.7 too low (MgO), and seven faces' affinities 0.3 and 0.4 eV off on average, and up to 0.9 and 1.2; the surface energy is untested."}, "notes": ["The band edges are the crystal's own, and leave out the face's states in the gap.", "The cut isn't flat, but goes round some atoms.", "The cut breaks 8.8 Ba–S (3.24 to 3.56 Å), 2.9 Cu–S (2.33 Å) and 2.9 Y–S (2.71 Å) bonds per nm², besides 5.9 Y–Cu (3.28 Å) contacts, for the two new faces together.", "The slab is bare and stoichiometric. A learned potential (PET-OMat) chose its cut and starting positions, from which r²SCAN relaxed it, with its middle held. A reconstruction may have been missed.", "The remaining notes are on the crystal's structure and ground state.", "r²SCAN puts Cu's and Ag's filled d levels too high, so such a compound's gap is typically 0.6 to 1.1 eV too narrow, and can close."], "structure": {"cell": {"a": 4.012, "b": 13.524, "c": 10.242}, "sites": [["Ba", "4c", 0, 0.256, 0.25], ["Y", "4a", 0, 0, 0], ["Cu", "4c", 0, 0.5322, 0.25], ["S", "4c", 0, 0.9347, 0.25], ["S", "8f", 0, 0.3687, 0.5644]], "relaxed_in": "r²SCAN", "starting_structure": "a calculated one from the Materials Project", "slab": {"atoms": 60, "thickness_A": 20.4, "surface_cell": {"a": 4.01, "b": 16.96, "gamma": 90.0}}}, "values": {"surface_energy_J_per_m2": 0.59, "ionisation_energy_eV": 5.32, "electron_affinity_eV": 3.91, "ionisation_energy_hse06_eV": 5.92, "electron_affinity_hse06_eV": 3.8, "gap_at_face_eV": 0.8, "filled_surface_states_above_valence_top_eV": 0.61, "tensile_surface_stress_averaged_over_directions_N_per_m": 1.0, "outer_atoms_move_out_from_slab_middle_A": {"Cu": -0.37}}, "ground_state": {"method": "r²SCAN", "program": "dft", "energy_above_hull_meV_per_atom": 0, "magnetic_order": "none"}, "run_times": {"this_property": ["The learned potential PET-OMat, first guess at the structure, which DFT may not use (12 atoms): 8 s on 4 vCPUs (AMD EPYC).", "The learned potential PET-OMat, screening and relaxations of candidate slabs, 3 runs (at most 128 atoms): from 32 s (1 face) to 3.5 min (13 faces) on 16 vCPUs (AMD EPYC), summing to 5.1 min.", "r²SCAN relaxation in a fixed cell, 2 runs (4 k-points, cell with vacuum): 18 s (36 atoms, 6 steps) and 31 s (48 atoms, 5 steps) on 16 vCPUs (AMD EPYC).", "r²SCAN single point, 4 runs: from 9 s (12 atoms, 60 k-points) to 62 s (36 atoms, 10 k-points, cell with vacuum) on 4 vCPUs (AMD EPYC), summing to 2.3 min.", "r²SCAN relaxation in a fixed cell, 4 runs (4 k-points, cell with vacuum): from 39 s (60 atoms, 6 steps) to 96 s (108 atoms, 6 steps) on 16 vCPUs (AMD EPYC), summing to 3.9 min.", "r²SCAN single point, 6 runs (cell with vacuum): from 16 s (48 atoms, 4 k-points) to 49 s (108 atoms, 4 k-points) on 16 vCPUs (AMD EPYC), summing to 3.4 min.", "r²SCAN single point, 3 runs: from 14 s (12 atoms, 48 k-points) to 48 s (36 atoms, 4 k-points, cell with vacuum) on 4 vCPUs (AMD EPYC), summing to 90 s.", "r²SCAN single point with band energies, 3 runs (cell with vacuum): from 81 s (60 atoms, 14 k-points, bands at 21 k-points) to 2.7 min (108 atoms, 4 k-points, bands at 12 k-points) on 16 vCPUs (AMD EPYC), summing to 5.8 min.", "r²SCAN single point with band energies, 2 runs (12 atoms, bands at 1 k-point): 10 s (24 k-points) and 12 s (81 k-points) on 4 vCPUs (AMD EPYC).", "HSE06 single point with band energies (12 atoms, 81 k-points, bands at 2 k-points): 24 s on 16 vCPUs (AMD EPYC).", "HSE06 single point, 3 runs (cell with vacuum): from 88 s (36 atoms, 4 k-points) to 1.8 min (72 atoms, 2 k-points) on 16 vCPUs (AMD EPYC), summing to 4.8 min.", "Together these used 6.7 vCPU-hours.", "These runs were for 3 cuts of its faces together."]}}